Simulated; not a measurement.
{"formula": "ZrTi3Co2", "space_group": "Cmcm", "property": "magnetic ground state among collinear orders", "method": {"name": "r²SCAN", "program": "dft", "known_error": "On metals with no moment on V to Ni or in an f shell in our tests, it told rightly whether a magnet has a net moment or is an antiferromagnet in 4 of 7, gave moments to 7 of 18 that have no magnetic order, and made weak magnets' moments several times too large. Its competing phases and elements may have used any of our builds. Put on one zero, their energies agreed within 0.13 meV per atom in nine of ten, but about one magnetic run in fifty ended in another state."}, "notes": ["The moments are spins alone, and a site's is that within a sphere whose radius is about 0.4 of its atom's shortest bond.", "A label such as Ti1 counts that element's sites, in the structure's order.", "The polarisation is averaged over about 0.1 eV.", "r²SCAN puts the magnetic metals Cr, Fe and Co too low in energy beside many of their compounds, so one that has been made can seem unstable, most of all where that element is among its competing phases."], "caution": "Some of these results are doubtful; see the notes after them.", "structure": {"cell": {"a": 8.908, "b": 8.003, "c": 5.264}, "sites": [["Zr", "4c", 0, 0.1094, 0.25], ["Ti", "4c", 0, 0.4618, 0.25], ["Ti", "8g", 0.17, 0.7677, 0.25], ["Co", "8e", 0.2616, 0, 0]], "relaxed_in": "r²SCAN", "starting_structure": "a calculated one from the Alexandria database"}, "values": {"magnetic_order": "ferrimagnetic", "kind_of_order_is_decided_in_this_method": true, "net_moment_μB_per_formula_unit": 0.03, "magnetisation_T": 0.003, "site_moments_μB": {"Zr": -0.11, "Ti1": -0.36, "Ti2": 0.25, "Co": -0.05}, "spin_polarisation_at_fermi_level_percent": 16, "list_of_orders": [{"order": "the ground state's order (spins opposed in none of the Ti1–Ti1 pairs at 2.70 Å and all of the Ti1–Ti2 pairs at 2.88 Å)", "energy_meV_per_magnetic_atom": 0}, {"order": "spins opposed in all of the Ti1–Ti1 pairs at 2.70 Å (0.2 μB on only 1/3 of the Ti)", "energy_meV_per_magnetic_atom": 5.3}, {"order": "parallel spins on Ti1 and Ti2 with Co opposed", "energy_meV_per_magnetic_atom": 5.7}]}, "ground_state": {"method": "r²SCAN", "program": "dft", "energy_above_hull_meV_per_atom": 100}, "notes_on_the_results": {"notes": ["By their coarse meshes of k-points, the list's energies can be several meV off.", "Spins are parallel out to 2.70 Å, and opposed in all of the Ti1–Ti2 pairs at 2.88 Å and in none of the Ti2–Ti2 pairs at 3.01 Å. DFT often gives a metal weak moments that the real one lacks, so this one's may not be real.", "This is the lowest state found from 23 collinear starts. The list's distances and energies, per Ti, are from rougher runs with fewer k-points, on the structure relaxed from parallel spins. Some spins of a parallel start turned over by themselves, so there is no relaxed parallel state to compare with. The list leaves out the state without moments, which lies at +6.7."]}}